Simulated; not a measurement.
{"formula": "BaO", "space_group": "P6_3/mmc", "property": "electric field gradients and quadrupole couplings", "method": {"name": "r²SCAN", "program": "dft", "known_error": "In our tests on 74 crystals, 83 quadrupole couplings of various elements lay typically 10% from the measured ones, and within 25% four times in five, though small ones can be far off."}, "notes": ["The gradients are for atoms at rest. Vzz is the tensor's principal value of largest size. A coupling is the size of eQVzz/h, for the isotope's tabulated quadrupole moment Q (Stone, IAEA, INDC(NDS)-0833, 2021).", "The remaining notes are on the crystal's structure and ground state.", "A real form can lie above another if it is made at high pressure or temperature. DFT can also misrank two forms, as r²SCAN puts rutile above anatase, and hcp Co above bcc.", "The gap in r²SCAN is typically 20 to 30% too narrow, by our tests."], "values": {"sites": {"Ba": {"Vzz_1e21_V_per_m2": -12.6, "asymmetry": 0.0, "isotope": "137Ba", "quadrupole_coupling_size_MHz": 72.2, "highest_NQR_line_MHz": 36.1}, "O": {"Vzz_1e21_V_per_m2": -0.107, "asymmetry": 0.0, "Vzz_axis": "along c", "isotope": "17O", "quadrupole_coupling_size_MHz": 0.066, "highest_NQR_line_MHz": 0.02}}}, "structure": {"cell": {"a": 3.787, "c": 6.617}, "sites": [["Ba", "2c", "1/3", "2/3", 0.25], ["O", "2a", 0, 0, 0]], "relaxed_in": "r²SCAN", "starting_structure": "a calculated one from the Materials Project"}, "ground_state": {"method": "r²SCAN", "program": "dft", "energy_above_hull_meV_per_atom": 15, "magnetic_order": "none"}, "notes_on_the_results": {"notes": ["By Löwdin's projections, O's p orbital along the axis of Vzz holds 1.65 electrons, and the two across it 1.66 each on average. These counts move charge from anions to cations, so they compare only between sites with like neighbours, and to about 0.03 electron. So small an imbalance says little about the gradient.", "The remaining notes are on the crystal's structure and ground state.", "The crystal lies 15 meV per atom above another structure of this formula, a measured one (COD 9008599) in space group Fm-3m."]}, "run_times": {"this_property": ["r²SCAN single point with electric field gradients (4 atoms, 600 k-points): 4 s on 4 vCPUs (AMD EPYC).", "r²SCAN single point (4 atoms, 600 k-points): 4 s on 4 vCPUs (AMD EPYC).", "Together these used 32 vCPU-seconds."]}}